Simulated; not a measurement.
{"formula": "Nb3VS6", "space_group": "P6_322", "property": "surface energy and work function", "of": {"face": "(1 0 -1 1)", "terminations": ["S, with S at 0.42 Å, Nb at 0.58 Å, S at 0.78 Å and V at 0.98 Å beneath it as cut", "Nb, with S at 0.15 Å, S at 0.59 Å, Nb at 0.76 Å, S at 0.94 Å, S at 1.37 Å, Nb at 1.53 Å, S at 1.72 Å, S at 2.14 Å, Nb at 2.30 Å, S at 2.51 Å and V at 2.70 Å beneath it as cut"]}, "method": {"name": "r²SCAN on a slab", "program": "dft", "known_error": "In our r²SCAN tests on four faces of Fe and Ni, work functions were 0.25 to 1.0 eV too low, and Fe's mean surface energy matched measurement; other magnets' are untested."}, "notes": ["Those differ slightly, which adds to the error of any difference between the runs, and can by itself fail a check.", "The slab was started in the crystal's magnetic order, and no other was tried at the face.", "The surface stress is rough: in our test on one face of a metal, it went from 0.8 to 1.9 N/m with the mesh and the thickness.", "The moments are sizes, for each element's outermost atoms, however deep those lie. Each is within a sphere whose radius is about 0.4 of its atom's shortest bond, so a change in that bond at the face changes the value by that alone.", "The cut breaks 11.7 Nb–S (2.48 to 2.49 Å), 10.4 Nb–Nb (3.35 Å), 2.6 V–S (2.43 Å) and 1.3 Nb–V (3.08 Å) bonds per nm², for the two new faces together.", "The slab's two sides differ, so its energy and stress are their means, and any pair of numbers is in the order of the terminations.", "The slab is bare and stoichiometric. A learned potential (PET-OMat) chose its cut and starting positions, from which r²SCAN relaxed it, with its middle held. A reconstruction may have been missed, and no other thickness was tried.", "The remaining notes are on the crystal's structure and ground state.", "r²SCAN can give a metal moments that are too large, or that the real one lacks, and can choose the wrong order."], "caution": "The crystal's structure or ground state is in some doubt; see the notes after the results.", "values": {"mean_surface_energy_J_per_m2": 1.57, "work_function_eV": [4.72, 4.02], "mean_tensile_surface_stress_averaged_over_directions_N_per_m": 0.5, "outer_atoms_move_out_from_slab_middle_A": [{"S": 0.06}, {"Nb": -0.41}], "moment_within_spheres_of_topmost_atoms_μB": [{"V": 2.06}, {"V": 1.97}], "their_moment_within_spheres_in_the_crystal_μB": [{"V": 1.8}, {"V": 1.8}]}, "structure": {"cell": {"a": 5.8, "c": 12.218}, "sites": [["Nb", "2a", 0, 0, 0], ["Nb", "4f", "1/3", "2/3", 0.5024], ["V", "2c", "1/3", "2/3", 0.25], ["S", "12i", 0.0032, 0.3346, 0.372]], "relaxed_in": "r²SCAN", "starting_structure": "a calculated one from the Materials Project", "slab": {"atoms": 60, "thickness_A": 13.9, "surface_cell": {"a": 5.8, "b": 13.52, "gamma": 77.6}}}, "ground_state": {"method": "r²SCAN", "program": "dft", "energy_above_hull_meV_per_atom": 0, "magnetic_order": "antiferromagnetic", "kind_of_order_is_decided_in_this_method": false}, "notes_on_the_results": {"notes": ["Another cut of this face gives 1.64 J/m², as the mean of its two sides.", "The remaining notes are on the crystal's structure and ground state.", "The magnetic order is undecided, since the lowest states are too close to rank with confidence.", "The ground state's bands, in r²SCAN, touch or overlap only slightly, and that functional can close a real gap."]}, "run_times": {"this_property": ["The learned potential PET-OMat, first guess at the structure, which DFT may not use (20 atoms): 11 s on 4 vCPUs (AMD EPYC).", "The learned potential PET-OMat, screening and relaxations of candidate slabs, 4 runs: from 44 s (at most 96 atoms, 1 face) to 2.9 min (at most 96 atoms, 8 faces) on 16 vCPUs, summing to 8.0 min.", "r²SCAN relaxation in a fixed cell, 6 runs (spin-polarised, cell with vacuum): from 36 s (20 atoms, 49 k-points, 4 steps) to 8.0 min (60 atoms, 21 k-points, 7 steps) on 16 vCPUs (AMD EPYC), summing to 27 min.", "r²SCAN single point, 9 runs (spin-polarised): from 40 s (20 atoms, 100 k-points, cell with vacuum) to 8.8 min (60 atoms, 40 k-points, cell with vacuum) on 16 vCPUs (AMD EPYC), summing to 34 min.", "r²SCAN single point (60 atoms, 50 k-points, spin-polarised, cell with vacuum): 62 min on 16 vCPUs (AMD EPYC).", "Together these used 35 vCPU-hours.", "These runs were for 6 cuts of its faces together."]}}